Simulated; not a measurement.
{"formula": "ScZrMo4", "space_group": "F-43m", "property": "relaxed structure and formation energy", "method": {"name": "r²SCAN", "program": "dft", "known_error": "On alloys and other crystals with few anions or none in our tests, it missed measured formation enthalpies by 0.05 eV per atom and volumes by 1.5% on average. Its competing phases and elements may have used one too. Put on one zero, their energies agreed within 0.13 meV per atom in nine of ten, but about one magnetic run in fifty ended in another state."}, "notes": ["A learned potential took the relaxation's first steps, and DFT finished it. No distortion of lower symmetry was looked for, except any that an order of spins or orbitals brings, so the crystal may be unstable against one.", "The hull is built from a list of measured and predicted phases of these elements, in the same method. Most of those were relaxed by a learned potential and then loosely by DFT, which in a few left the potential's cell as it was.", "In our tests the cohesive energies of 22 transition metals missed by 0.4 eV per atom on average, and a compound carries its elements' errors in proportion.", "The states at the Fermi level are averaged over about 0.1 eV.", "Our list of phases has no other structure of this formula, so none was compared."], "structure": {"cell": {"a": 7.579}, "sites": [["Sc", "4a", 0, 0, 0], ["Zr", "4c", 0.25, 0.25, 0.25], ["Mo", "16e", 0.6252, 0.6252, 0.6252]], "relaxed_in": "r²SCAN", "before_relaxation": {"source": "a calculated one from the Alexandria database", "space_group": "F-43m", "cell": {"a": 7.603}, "sites": [["Sc", "4a", 0, 0, 0], ["Zr", "4c", 0.25, 0.25, 0.25], ["Mo", "16e", 0.6252, 0.6252, 0.6252]]}}, "values": {"formation_energy_eV_per_atom": -0.062, "energy_above_hull_meV_per_atom": 4, "cohesive_energy_eV_per_atom": 5.44, "band_gap_eV": 0.0, "states_at_fermi_level_per_eV_per_atom": 0.73, "unenhanced_sommerfeld_coefficient_mJ_per_K2_per_mol_of_atoms": 1.72, "density_g_per_cm3": 7.93, "volume_Å3_per_atom": 18.14, "magnetic_order": "none", "dimensions_of_bonding": 3, "is_polar": false, "nearest_neighbours_Å": {"Mo–Mo": 2.68, "Sc–Mo": 3.14, "Zr–Mo": 3.14}, "neighbours": {"Sc": "12 Mo at 3.14 Å and 4 Zr at 3.28 Å", "Zr": "12 Mo at 3.14 Å and 4 Sc at 3.28 Å", "Mo": "6 Mo at 2.68 Å, 3 Sc at 3.14 Å and 3 Zr at 3.14 Å [icosahedron]"}, "lowest_mixture_of_other_formulas": [{"formula": "ScZr3Mo8", "space_group": "R3m", "share_of_atoms": 0.667, "formation_energy_eV_per_atom": -0.099, "structure_is_by_analogy": true}, {"formula": "Mo", "share_of_atoms": 0.222}, {"formula": "Sc", "share_of_atoms": 0.111}], "energy_above_that_mixture_meV_per_atom": 4}, "notes_on_the_results": {"notes": ["The formation energy is relative to hcp Sc (ferromagnetic in r²SCAN, unlike the real metal; the moments lower that metal by about 40 meV per Sc atom), ω-Zr (lower in r²SCAN than its usual form) and bcc Mo.", "The relaxed crystal is itself among the listed phases, one from Alexandria.", "No lower state came from starting with parallel or opposed spins."]}, "run_times": {"relaxation_and_ground_state": ["The learned potential PET-MAD, first guess at the structure, which DFT may not use (6 atoms): 14 s on 4 vCPUs (AMD EPYC).", "r²SCAN single point, 10 runs (6 atoms): from 7 s (7×7×7 k-mesh, light settings) to 21 s (7×7×7 k-mesh, spin-polarised, light settings) on 4 vCPUs, summing to 1.9 min.", "r²SCAN relaxation (6 atoms, 7×7×7 k-mesh, 4 steps): 11 s on 4 vCPUs (Intel Xeon).", "r²SCAN single point with band energies (6 atoms, 432 k-points, bands at 72 k-points): 14 s on 4 vCPUs (AMD EPYC).", "Together these used 10 vCPU-minutes."]}}